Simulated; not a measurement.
{"title": "On CuCl₂(001), one Cu atom takes 2 PEt₃", "sort": "ligand addition", "process": "A model of a step in thermal atomic layer etching. Materials and reagents are varied systematically, so this pair needn't be a known or workable etch.", "surface": "CuCl₂(001). The reacting atom is one of the top Cu atoms, chosen for its low coordination. It starts with 4 Cl as neighbours, of which no Cl is terminal.", "notation": "Each energy is that of its equation's right side less the left, so it's negative where energy is released. What isn't in square brackets is a gas. PEt₃ is triethylphosphine.", "series": [{"series": "On chlorides, heavier halides and chlorinated surfaces, a metal atom takes 2 PEt₃", "what_changes": "the surface", "here": "CuCl₂(001)"}, {"series": "On CuCl₂(001), one Cu atom takes 2 of a neutral base", "what_changes": "the ligand", "here": "PEt₃"}, {"series": "On CuCl₂(001), one Cu atom takes one PEt₃ after another", "what_changes": "their number", "here": 2}], "method": {"slab": "The slab was cut from the crystal, at r²SCAN+rVV10's lattice, as a stoichiometric and nonpolar one whose ending the learned potential PET-MAD chose. Both its sides were relaxed in r²SCAN+rVV10 before its lowest atoms were held. Its ions start in high spin, all parallel. The searches for lower electronic states keep that order, and no Hubbard U is used. For this record DFT relaxed all but the 30 held atoms of the slab's 90 (Cu₃₀Cl₆₀), in a periodic cell of 13.04 by 13.04 Å at 101° (1.67 nm²) that is 27.5 Å high.", "dft": "Plane-wave PAW DFT in our DFT code, with a cutoff of 570 eV (around which the plane waves fade out), the Γ point alone, Gaussian smearing of 0.02 eV and a dipole correction. Each gas is one molecule in a box, at the same cutoff. Structures were converged on r²SCAN+rVV10's own forces, to 0.03 eV/Å unless a doubt says otherwise, by our optimiser, in which a learned potential only chooses the next point. Each energy is then a single point with a search for lower electronic states, magnetic ones included. The values in HSE06-D3(BJ), rev-vdW-DF2 and RPBE are such single points on r²SCAN+rVV10's structures, and not those methods' own minima or saddles. RPBE has no dispersion term, so can put a state that dispersion binds, as it does a large adsorbed molecule, far too high.", "search": "Each changed surface was searched with the potential PET-MAD-S 1.6, learned from r²SCAN without spin, with D3(BJ) added, in 144 to 672 relaxations from random starts, short hot dynamics, ligands placed anew and hops of anions. The lowest forms were then annealed and ranked again by a second learned potential, for further starts. Only forms in which every ligand is whole and bonded to the reacting atom, and no other metal atom has moved by over 1.6 Å, were counted. Those counts include a deeper search, from new starts and with more moves of anions, for the surface with 2 PEt₃ on its Cu atom and the surface without its Cu atom and 2 Cl. The vacancy was also searched without the limit on moves, which gained 0.1 eV at most. Molecules' shapes and spins were searched with the learned potential OrbMol-v2. DFT relaxed the lowest one or few of each, and its own lowest is given. A lower form may exist.", "crystal": "The bulk crystal is CuCl₂ in the space group C2/m, relaxed in r²SCAN+rVV10, with a 7×7×4 mesh of k-points. It starts as a ferromagnet, and its largest moment in μB ends at 0.7 in HSE06-D3(BJ), 0.5 in RPBE, 0.5 in rev-vdW-DF2 and 0.6 in r²SCAN+rVV10."}, "known_errors": ["This sort of step hasn't been checked against measurements on surfaces.", "A search with twice the effort and another seed led DFT to a form of one of the changed surfaces over 0.1 eV lower in 11 of 46 repeated cases (by up to 1.33 eV). Those repeats were made without any deeper search. On halides, slabs with 1.5 to 2.1 times the atoms changed 12 cases' energies by 0.076 eV on average (2.1% of their mean size), and by at most 0.22. VASP, on the same structures and where it found the same total moments, changed 26 cases' energies by 0.035 eV on average (1.3% of their mean size), and by at most 0.18. A finer k-mesh changed 24 cases' energies by 0.007 eV on average (0.2% of their mean size), and by at most 0.08.", "With two or more ligands on the atom, one search alone can miss a far lower form. ", "Molecules and crystals passed our check of the changes between like cases, against measured or tabulated enthalpies, which include the vibrations that these energies lack. r²SCAN+rVV10's mean errors, with their shares of the enthalpies' mean size, were 0.17 eV (5%) for 19 sublimations of halides, 0.10 eV (9%) for 13 gaseous dimers and adducts, 0.31 eV (33%) for 9 gas reactions that each exchange two to four F for Cl (half of it from InF₃ alone) and 0.33 eV (35%) for 4 reactions that form gaseous acetylacetonates. In the first two groups its values mostly lie above the enthalpies. On r²SCAN+rVV10's structures the four shares were 4, 8, 50 and 52% in HSE06-D3(BJ); 11, 10, 39 and 46% in rev-vdW-DF2; 43, 42, 41 and 53% in RPBE; 4, 5, 35 and 24% in ωB97M-V.", "Energies are electronic ones, extrapolated to no smearing, with no zero-point, thermal or entropy terms and no spin–orbit coupling. They hold for this slab and coverage, and the slab's size wasn't varied for this case.", "These are differences between minima. No barrier was calculated, nor any decomposition of the ligands, and each gas is the one written molecule, though some would condense or form larger ones."], "doubts": ["Some of these results are doubtful; see the notes after them."], "values": [{"quantity": "energy to take up the last ligand", "definition": "[the surface with 1 PEt₃ on its Cu atom] + PEt₃ → [the surface with 2 PEt₃ on its Cu atom]", "eV": {"r²SCAN+rVV10": -1.2, "HSE06-D3(BJ)": -0.96, "rev-vdW-DF2": -1.46, "RPBE": -0.36}, "agreement": "The 3 methods with dispersion agree on the sign, and span 0.50 eV, or 42% of r²SCAN+rVV10's value. RPBE, without dispersion, has the same sign as r²SCAN+rVV10."}, {"quantity": "energy for the atom to leave with its ligands", "definition": "[the surface with 2 PEt₃ on its Cu atom] → [the surface without its Cu atom and 2 Cl] + CuCl₂(PEt₃)₂", "eV": {"r²SCAN+rVV10": 2.54, "HSE06-D3(BJ)": 2.46, "rev-vdW-DF2": 2.91, "RPBE": -0.13}, "agreement": "The 3 methods with dispersion agree on the sign, and span 0.45 eV, or 18% of r²SCAN+rVV10's value. RPBE, without dispersion, has the opposite sign to r²SCAN+rVV10."}, {"quantity": "energy for the atom to leave as its plain halide", "definition": "[the starting surface] → [the surface without its Cu atom and 2 Cl] + CuCl₂", "eV": {"r²SCAN+rVV10": 3.57, "HSE06-D3(BJ)": 3.71, "rev-vdW-DF2": 2.79, "RPBE": 1.26}, "agreement": "The 3 methods with dispersion agree on the sign, and span 0.92 eV, or 26% of r²SCAN+rVV10's value. RPBE, without dispersion, has the same sign as r²SCAN+rVV10."}, {"quantity": "energy of the whole removal from this site", "definition": "[the starting surface] + 2 PEt₃ → [the surface without its Cu atom and 2 Cl] + CuCl₂(PEt₃)₂", "eV": {"r²SCAN+rVV10": 0.31, "HSE06-D3(BJ)": 0.51, "rev-vdW-DF2": -0.06, "RPBE": -0.55}, "agreement": "The 3 methods with dispersion disagree on the sign, and span 0.57 eV, or 184% of r²SCAN+rVV10's value. RPBE, without dispersion, has the opposite sign to r²SCAN+rVV10."}, {"quantity": "energy of the whole removal from the bulk crystal", "definition": "[one Cu atom's share of the bulk crystal] + 2 PEt₃ → CuCl₂(PEt₃)₂", "eV": {"r²SCAN+rVV10": -1.24, "HSE06-D3(BJ)": -1.09, "rev-vdW-DF2": -1.29, "RPBE": -1.28}, "agreement": "The 3 methods with dispersion agree on the sign, and span 0.20 eV, or 16% of r²SCAN+rVV10's value. RPBE, without dispersion, has the same sign as r²SCAN+rVV10."}], "notes": ["In 4 of the slabs the program warned of a lower magnetic state than the order that is kept.", "In the search for the surface with 1 PEt₃ on its Cu atom, the learned potential met a form 0.72 eV below its own lowest, in which a ligand broke up or bonded to another atom than a metal's, and which DFT didn't calculate. That form was passed over, so the state may be metastable.", "In the search for the surface with 2 PEt₃ on its Cu atom, the learned potential met a form 1.14 eV below its own lowest, in which a ligand broke up or bonded to another atom than a metal's, and which DFT didn't calculate. That form was passed over, so the state may be metastable.", "For the surface with 2 PEt₃ on its Cu atom, a form whose total moment is 2 μB larger lies only 0.22 eV higher in r²SCAN+rVV10. The other methods didn't calculate it.", "With 2 PEt₃, the Cu atom has moved 2.9 Å from its site, and is already partly removed.", "In RPBE and rev-vdW-DF2 a slab has next to no gap where r²SCAN+rVV10 gives it one, so those values are less sure.", "HSE06-D3(BJ)'s values are less sure, since the program warned of the surface with 1 PEt₃ on its Cu atom and the surface without its Cu atom and 2 Cl (changed order, lower energy magnetic state).", "rev-vdW-DF2's values are less sure, since the program warned of the starting surface, the surface with 1 PEt₃ on its Cu atom, the surface with 2 PEt₃ on its Cu atom, the surface without its Cu atom and 2 Cl and CuCl₂ (lower energy magnetic state, changed order, unconfirmed state, fractionally occupied shell).", "RPBE's values are less sure, since the program warned of the starting surface, the surface with 1 PEt₃ on its Cu atom, the surface without its Cu atom and 2 Cl and CuCl₂ (lower energy magnetic state, changed order, unconfirmed state, changed orbitals)."], "states": {"about": "All of these are r²SCAN+rVV10's, unless a key names another method. An atom's number is its place in the cell, and a bonded neighbour is any atom within about 1.3 times the sum of the covalent radii. Atoms' moments are Hirshfeld's. A slab's gap and edges are those of the whole thin slab at its k-points, surface states and underside included, so they aren't the material's own. Where a molecule has no bound empty level, its LUMO is a state of its box. The dipole is the whole cell's, and is positive where its positive end is on top. Numbers differ from state to state. Positions are those of the reacting atom, its ligands and their bonded neighbours, or of the atoms around a vacancy, with the vacuum along +z.", "each": [{"state": "the starting surface", "formula": "Cu₃₀Cl₆₀", "bonded_neighbours_Å": {"Cu22": "Cl46 2.28, Cl54 2.28, Cl73 2.28, Cl81 2.28"}, "bonds_that_tie_it_to_the_surface_Å": {"Cu22": [2.28, 2.28, 2.28, 2.28]}, "bader_charges_e": {"Cu22": 1.01}, "moments_muB": {"cell": 30.0, "Cu22": 0.58, "sizes on the other Cu": "0.58 to 0.58"}, "gap_eV": {"r²SCAN+rVV10": 0.87, "HSE06-D3(BJ)": 2.53}, "band_edges_from_the_vacuum_eV": {"r²SCAN+rVV10": {"highest_filled": -7.12, "lowest_empty": -6.25}, "HSE06-D3(BJ)": {"highest_filled": -7.99, "lowest_empty": -5.46}}, "dipole_e_Å": 0.0, "positions_Å": "Cu22 5.84 7.99 13.11; Cl46 7.50 8.77 11.75; Cl54 5.40 6.21 11.75; Cl73 6.27 9.77 14.47; Cl81 4.18 7.21 14.47"}, {"state": "the surface with 1 PEt₃ on its Cu atom", "formula": "Cu₃₀PC₆H₁₅Cl₆₀", "other_starts_relaxed_by_dft_lie_higher_by_eV": [0.1, 0.14, 0.16], "bonded_neighbours_Å": {"Cu22": "Cl73 2.29, Cl55 2.38, Cl81 2.42, Cl46 2.42, P91 2.30"}, "bonds_that_tie_it_to_the_surface_Å": {"Cu22": [2.29, 2.38, 2.42, 2.42]}, "ligands'_bonds_to_metal_atoms_Å": ["PEt₃: P91–Cu22 2.30"], "rise_from_its_starting_place_Å": 1.54, "bader_charges_e": {"Cu22": 0.83, "P91": 1.77, "sum over the ligands": 0.48}, "moments_muB": {"cell": 30.0, "Cu22": 0.5, "P91": 0.17, "sizes on the other Cu": "0.57 to 0.60"}, "gap_eV": {"r²SCAN+rVV10": 0.51, "HSE06-D3(BJ)": 2.11}, "dipole_e_Å": 1.35}, {"state": "the surface with 2 PEt₃ on its Cu atom", "formula": "Cu₃₀P₂C₁₂H₃₀Cl₆₀", "other_starts_relaxed_by_dft_lie_higher_by_eV": [0.22, 0.24, 0.34, 0.62], "bonded_neighbours_Å": {"Cu22": "P91 2.34, P113 2.35, Cl81 2.35, Cl73 2.38"}, "bonds_that_tie_it_to_the_surface_Å": {"Cu22": [2.35, 2.38]}, "ligands'_bonds_to_metal_atoms_Å": ["PEt₃: P91–Cu22 2.34", "PEt₃: P113–Cu22 2.35"], "rise_from_its_starting_place_Å": 2.9, "bader_charges_e": {"Cu22": 0.68, "P91": 1.73, "P113": 1.67, "sum over the ligands": 0.76}, "moments_muB": {"cell": 0.0, "Cu22": 0.38, "sizes on the other Cu": "0.48 to 0.57"}, "gap_eV": {"r²SCAN+rVV10": 0.77, "HSE06-D3(BJ)": 2.13}, "band_edges_from_the_vacuum_eV": {"r²SCAN+rVV10": {"highest_filled": -4.78, "lowest_empty": -4.01}, "HSE06-D3(BJ)": {"highest_filled": -5.56, "lowest_empty": -3.43}}, "dipole_e_Å": 2.23, "positions_Å": "Cu22 6.00 7.78 16.01; Cl73 6.34 9.78 14.76; Cl81 4.46 7.11 14.37; P91 4.28 7.09 17.43; C92 2.60 7.59 16.89; C93 1.46 7.30 17.86; C94 4.24 5.26 17.45; C95 5.51 4.62 17.97; C96 4.27 7.58 19.19; C97 4.18 9.09 19.37; H98 2.64 8.64 16.61; H99 2.44 7.05 15.96; H100 1.50 7.92 18.76; H101 0.52 7.53 17.35; H102 1.43 6.25 18.16; H103 3.36 4.96 18.03; H104 4.05 4.96 16.42; H105 5.44 3.53 17.88; H106 5.69 4.85 19.03; H107 6.38 4.94 17.40; H108 3.40 7.09 19.64; H109 5.14 7.17 19.69; H110 3.26 9.49 18.95; H111 4.21 9.36 20.43; H112 5.01 9.60 18.87; P113 7.86 8.04 17.42; C114 7.58 7.78 19.22; C115 8.80 8.00 20.11; C116 9.34 7.00 17.13; C117 9.18 5.52 17.43; C118 8.48 9.76 17.34; C119 7.54 10.80 17.92; H120 6.78 8.46 19.52; H121 7.20 6.77 19.34; H122 9.59 7.29 19.90; H123 9.21 9.01 20.00; H124 8.52 7.88 21.16; H125 9.65 7.14 16.09; H126 10.14 7.44 17.74; H127 8.47 5.05 16.75; H128 10.13 5.01 17.28; H129 8.85 5.33 18.46; H130 9.46 9.77 17.84; H131 8.67 9.97 16.29; H132 7.96 11.80 17.76; H133 7.38 10.67 18.99; H134 6.57 10.78 17.41"}, {"state": "PEt₃", "formula": "PC₆H₁₅", "other_starts_relaxed_by_dft_lie_higher_by_eV": [0.1], "bader_charges_e": {"P1": 1.51}}, {"state": "the surface without its Cu atom and 2 Cl", "formula": "Cu₂₉Cl₅₈", "other_starts_relaxed_by_dft_lie_higher_by_eV": [0.18, 0.59], "bonded_neighbours_Å": {"Cl53": "Cu24 2.13, Cu10 2.65", "Cl45": "Cu18 2.13, Cu6 2.65", "Cu24": "Cl53 2.13, Cl84 2.23, Cl61 2.26, Cl81 2.55", "Cu18": "Cl45 2.13, Cl69 2.23, Cl39 2.26, Cl70 2.55", "Cu10": "Cl54 2.27, Cl51 2.28, Cl62 2.29, Cl59 2.32, Cl53 2.65", "Cu6": "Cl54 2.27, Cl51 2.28, Cl46 2.29, Cl43 2.32, Cl45 2.65"}, "moments_muB": {"cell": 29.0, "sizes on the other Cu": "0.57 to 0.59"}, "gap_eV": {"r²SCAN+rVV10": 0.5, "HSE06-D3(BJ)": 2.05}, "dipole_e_Å": 0.07, "positions_Å": "Cu6 9.26 7.32 13.03; Cu10 7.19 4.78 13.03; Cu18 7.91 10.75 12.78; Cu24 3.55 5.42 12.78; Cl45 7.45 8.87 11.88; Cl53 5.30 6.25 11.88"}, {"state": "CuCl₂(PEt₃)₂", "formula": "CuP₂C₁₂H₃₀Cl₂", "other_starts_relaxed_by_dft_lie_higher_by_eV": [0.06], "bonded_neighbours_Å": {"Cu1": "Cl2 2.26, Cl3 2.26, P4 2.27, P26 2.27"}, "bader_charges_e": {"Cu1": 0.68, "Cl2": -0.64, "Cl3": -0.64, "P4": 1.73, "P26": 1.73}, "moments_muB": {"molecule": 1.0, "Cu1": 0.46, "Cl2": 0.15, "Cl3": 0.15}, "homo_lumo_gap_eV": {"r²SCAN+rVV10": 1.05, "HSE06-D3(BJ)": 2.38}, "positions_Å": "Cu1 10.02 10.24 10.55; Cl2 9.38 8.19 9.88; Cl3 9.65 12.41 11.06; P4 9.97 9.73 12.77; C5 10.18 7.98 13.24; C6 11.55 7.40 12.91; C7 8.36 10.18 13.49; C8 7.18 9.46 12.83; C9 11.17 10.68 13.78; C10 12.51 10.91 13.09; H11 9.96 7.88 14.31; H12 9.41 7.43 12.69; H13 12.34 7.88 13.49; H14 11.77 7.53 11.85; H15 11.58 6.33 13.13; H16 8.39 9.99 14.57; H17 8.27 11.26 13.35; H18 6.24 9.82 13.25; H19 7.23 8.38 12.99; H20 7.17 9.64 11.76; H21 11.29 10.16 14.74; H22 10.69 11.64 13.99; H23 13.19 11.47 13.74; H24 12.36 11.49 12.18; H25 13.00 9.97 12.82; P26 10.79 10.68 8.46; C27 11.49 12.33 8.13; C28 12.78 12.63 8.89; C29 12.02 9.47 7.84; C30 13.00 8.99 8.92; C31 9.42 10.54 7.25; C32 8.26 11.49 7.54; H33 11.64 12.43 7.05; H34 10.71 13.04 8.43; H35 13.59 11.98 8.57; H36 13.09 13.66 8.73; H37 12.62 12.49 9.96; H38 11.45 8.62 7.47; H39 12.55 9.91 6.99; H40 13.56 9.82 9.36; H41 12.45 8.49 9.72; H42 13.71 8.28 8.50; H43 9.84 10.71 6.24; H44 9.09 9.50 7.30; H45 8.57 12.54 7.48; H46 7.87 11.32 8.54; H47 7.46 11.33 6.82"}, {"state": "CuCl₂", "formula": "CuCl₂", "bonded_neighbours_Å": {"Cu1": "Cl2 2.03, Cl3 2.03"}, "bader_charges_e": {"Cu1": 0.87, "Cl3": -0.43}, "moments_muB": {"molecule": 1.0, "Cu1": 0.49, "Cl2": 0.26, "Cl3": 0.26}}]}, "notes_on_the_results": {"doubts": ["In the surface with 2 PEt₃ on its Cu atom the moments of atoms far from the site differ from the starting surface's, and its energy includes that change.", "The single point of the surface with 2 PEt₃ on its Cu atom has a force of 0.16 eV/Å, where the run that made its structure had 0.01.", "The program warned of the electronic state or energy of the surface with 2 PEt₃ on its Cu atom (changed order)."]}, "run_times": ["r²SCAN+rVV10 relaxation in our DFT code, with the learned potential PET-MAD choosing the steps, 17 runs (87 to 134 atoms): 189 to 2,230 s each on 16 vCPUs (AMD EPYC, Intel Xeon).", "r²SCAN+rVV10 single point in our DFT code, with a search for lower electronic states, 17 runs (87 to 134 atoms): 120 to 1,562 s each on 16 vCPUs (AMD EPYC, AMD EPYC 9755, Intel Xeon, Intel Xeon 6975P-C).", "search for low forms with the learned potential PET-MAD and D3(BJ), 7 runs (87 to 134 atoms): 1,309 to 5,938 s each on 16 vCPUs (AMD EPYC).", "search for low forms with the learned potential PET-MAD and D3(BJ) (90 atoms): 885 s on 32 vCPUs (Intel Xeon).", "rev-vdW-DF2 single point in our DFT code, with a search for lower electronic states, 5 runs (87 to 134 atoms): 92 to 1,128 s each on 16 vCPUs (AMD EPYC, Intel Xeon, Intel Xeon 6975P-C).", "RPBE single point in our DFT code, with a search for lower electronic states, 5 runs (87 to 134 atoms): 75 to 424 s each on 16 vCPUs (AMD EPYC, AMD EPYC 9755).", "HSE06-D3(BJ) single point in our DFT code, with a search for lower electronic states, 3 runs (87 to 90 atoms): 19 to 24 s each on one H200.", "anneals by molecular dynamics, and relaxations with a learned potential, and not DFT, 4 runs (87 to 134 atoms): 73 to 135 s each on one shared H100.", "HSE06-D3(BJ) single point in our DFT code, with a search for lower electronic states (112 atoms): 2,187 s on 16 vCPUs (AMD EPYC).", "HSE06-D3(BJ) single point in our DFT code, with a search for lower electronic states (134 atoms): 26 s on one H100.", "search for a molecule's low forms with the learned potential OrbMol-v2, 3 runs (3 to 47 atoms): 11 to 309 s each on 8 vCPUs (AMD EPYC, Intel Xeon).", "r²SCAN+rVV10 relaxation of a molecule in our DFT code, with the learned potential OrbMol-v2 choosing the steps, 5 runs (3 to 47 atoms): 30 to 442 s each on 16 vCPUs (AMD EPYC).", "r²SCAN+rVV10 single point of a molecule in our DFT code, with a search for lower electronic states, 3 runs (3 to 22 atoms): 62 to 78 s each on 8 vCPUs (AMD EPYC).", "rev-vdW-DF2 single point of a molecule in our DFT code, with a search for lower electronic states, 2 runs (3 to 22 atoms): 40 to 66 s each on 8 vCPUs (AMD EPYC).", "RPBE single point of a molecule in our DFT code, with a search for lower electronic states, 2 runs (3 to 22 atoms): 18 to 74 s each on 8 vCPUs (AMD EPYC).", "HSE06-D3(BJ) single point of a molecule in our DFT code, with a search for lower electronic states, 2 runs (3 to 22 atoms): 15 to 17 s each on one H200.", "ωB97M-V single point of a molecule in our DFT code, with a search for lower electronic states, 2 runs (3 to 22 atoms): 19 to 21 s each on one H200.", "r²SCAN+rVV10 single point of a molecule in our DFT code, with a search for lower electronic states, 2 runs (47 atoms): 137 to 906 s each on 16 vCPUs (AMD EPYC, Intel Xeon).", "rev-vdW-DF2 single point of a molecule in our DFT code, with a search for lower electronic states (47 atoms): 137 s on 16 vCPUs (AMD EPYC).", "RPBE single point of a molecule in our DFT code, with a search for lower electronic states (47 atoms): 83 s on 16 vCPUs (Intel Xeon).", "HSE06-D3(BJ) single point of a molecule in our DFT code, with a search for lower electronic states (47 atoms): 178 s on 16 vCPUs (AMD EPYC).", "a run of our DFT code that needed more memory (47 atoms): 352 s on 16 vCPUs (Intel Xeon).", "ωB97M-V single point of a molecule in our DFT code, with a search for lower electronic states (47 atoms): 43 s on one H100.", "r²SCAN+rVV10 single point of the bulk crystal in our DFT code, with a search for lower electronic states (3 atoms): 8 s on 16 vCPUs (AMD EPYC).", "rev-vdW-DF2 single point of the bulk crystal in our DFT code, with a search for lower electronic states (3 atoms): 7 s on 16 vCPUs (AMD EPYC).", "RPBE single point of the bulk crystal in our DFT code, with a search for lower electronic states (3 atoms): 7 s on 16 vCPUs (AMD EPYC).", "HSE06-D3(BJ) single point of the bulk crystal in our DFT code, with a search for lower electronic states (3 atoms): 12 s on one H100."]}